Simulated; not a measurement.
{"formula": "SrHg2Cl6", "space_group": "C2/m", "property": "relaxed structure and formation energy", "method": {"name": "r²SCAN+rVV10", "program": "dft", "known_error": "On layered crystals in our tests, it missed measured formation enthalpies by 0.08 eV per atom and volumes by 1.9% on average. Its competing phases and elements may have used any of our builds. Put on one zero, their energies agreed within 0.13 meV per atom in nine of ten, but about one magnetic run in fifty ended in another state."}, "notes": ["The values with spin–orbit coupling rest on a further run, with no atom moved. All the others leave it out.", "The hull is built from a list of measured and predicted phases of these elements, in the same method. Most of those were relaxed by a learned potential and then loosely by DFT, which in a few left the potential's cell as it was.", "A label such as Cl1 counts that element's sites, in the structure's order.", "The formation energy is relative to fcc Sr (ferromagnetic in r²SCAN+rVV10, unlike the real metal; the moments lower that metal by about 8 meV per Sr atom), solid Hg and Cl₂ molecules.", "Our list of phases has no other structure of this formula, so none was compared.", "The gap of a halide in r²SCAN+rVV10 is typically 25 to 35% too narrow, by our tests."], "caution": "Some of these results are doubtful; see the notes after them.", "values": {"formation_energy_eV_per_atom": -1.451, "energy_above_hull_meV_per_atom": 89, "cohesive_energy_eV_per_atom": 2.71, "band_gap_eV": 2.59, "gap_is_direct": false, "least_direct_gap_eV": 2.66, "density_g_per_cm3": 4.48, "volume_Å3_per_atom": 28.87, "magnetic_order": "none", "formation_energy_with_spin_orbit_eV_per_atom": -1.447, "band_gap_with_spin_orbit_eV": 2.56, "least_direct_gap_with_spin_orbit_eV": 2.63, "dimensions_of_bonding": 2, "is_polar": false, "nearest_neighbours_Å": {"Hg–Cl": 2.39, "Sr–Cl": 2.9}, "neighbours": {"Sr": "8 Cl (2 at 2.90, 4 at 2.92 and 2 at 3.70 Å)", "Hg": "4 Cl (1 at 2.39, 2 at 2.59 and 1 at 2.65 Å) [HgCl₄, with angles of 86, 113, 117 and 130°]", "Cl1": "1 Hg at 2.39 Å and 1 Sr at 2.90 Å", "Cl2": "2 Hg at 2.59 Å (113° apart) and 1 Sr at 3.70 Å", "Cl3": "1 Hg at 2.65 Å and 2 Sr at 2.92 Å"}, "lowest_mixture_of_other_formulas": [{"formula": "HgCl2", "space_group": "Pnma", "share_of_atoms": 0.667, "formation_energy_eV_per_atom": -0.845, "structure_is_from": "the Materials Project"}, {"formula": "SrCl2", "space_group": "Pnma", "share_of_atoms": 0.333, "formation_energy_eV_per_atom": -2.932, "structure_is_by_analogy": true}], "energy_above_that_mixture_meV_per_atom": 89}, "structure": {"cell": {"a": 13.915, "b": 4.316, "c": 8.741, "beta": 98.1}, "sites": [["Sr", "2a", 0, 0, 0], ["Hg", "4i", 0.2297, 0, 0.7267], ["Cl", "4i", 0.0561, 0, 0.6928], ["Cl", "4i", 0.1853, 0, 0.3482], ["Cl", "4i", 0.3573, 0, 0.9823]], "relaxed_in": "r²SCAN+rVV10", "before_relaxation": {"source": "a calculated one from the Alexandria database", "space_group": "C2/m", "cell": {"a": 13.869, "b": 4.325, "c": 10.199, "beta": 93.32}, "sites": [["Sr", "2a", 0, 0, 0], ["Hg", "4i", 0.2479, 0, 0.7176], ["Cl", "4i", 0.073, 0, 0.7369], ["Cl", "4i", 0.1783, 0, 0.371], ["Cl", "4i", 0.3631, 0, 0.9406]]}}, "notes_on_the_results": {"notes": ["DFT reaches this structure both by itself and after a learned potential has taken the relaxation's first steps. No distortion of lower symmetry was looked for, except any that an order of spins or orbitals brings, so the crystal may be unstable against one.", "The crystal's relaxation moved far from the starting structure.", "Through its 8 Cl, Sr shares edges with 2 Sr and 4 Hg, and corners with 2 Hg. Through its 4 Cl, Hg shares edges with 2 Sr, and corners with 1 Sr and 2 Hg (Hg–Cl–Hg 113°).", "The strongest bonds, judged by their lengths, form layers, and the shortest contact between those is Hg–Cl at 3.28 Å.", "The SrCl₂ in the mixture lies 9 meV per atom below a measured form, which is in space group Fm-3m (COD 1541509).", "No moments survive from a start with parallel spins.", "The band gap is indirect, from the zone-boundary point k = (0, 0, 0.5) to Γ. The least direct gap lies at Γ. Here k is in the reciprocal axes of the conventional cell."]}, "run_times": {"relaxation_and_ground_state": ["The learned potential PET-MAD, first guess at the structure, which DFT may not use (9 atoms): 10 s on 4 vCPUs (AMD EPYC).", "r²SCAN+rVV10 single point, 3 runs (9 atoms): from 8 s (24 k-points) to 18 s (40 k-points, spin-polarised) on 4 vCPUs (Intel Xeon), summing to 39 s.", "r²SCAN+rVV10 relaxation, 2 runs (9 atoms): 11 s (36 k-points, 7 steps) and 11 s (162 k-points, 2 steps) on 16 vCPUs (Intel Xeon).", "r²SCAN+rVV10 relaxation, 2 runs (9 atoms): 22 s (30 k-points, 6 steps) and 27 s (24 k-points, 8 steps) on 4 vCPUs (Intel Xeon).", "r²SCAN+rVV10 single point with band energies (9 atoms, 48 k-points, bands at 86 k-points): 9 s on 16 vCPUs (Intel Xeon).", "r²SCAN+rVV10 single point with band energies, 2 runs (9 atoms, 48 k-points): 14 s (bands at 21 k-points) and 14 s (bands at 11 k-points) on 4 vCPUs (Intel Xeon).", "r²SCAN+rVV10+SOC single point with band energies (9 atoms, 24 k-points, bands at 12 k-points): 15 s on 16 vCPUs (Intel Xeon).", "Together these used 21 vCPU-minutes."]}}